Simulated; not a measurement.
{"formula": "Cu2(HF)2(HF2)F2", "space_group": "C2/c", "property": "magnetic ground state among collinear orders", "method": {"name": "r²SCAN+U (U = 3 eV on Cu)", "program": "dft", "known_error": "It can choose the wrong order, or give one to a crystal that really has none, and on three antiferromagnets of divalent Cu in our tests, r²SCAN with a U made the strongest coupling 1.3 to 1.9 times the measured one. Its competing phases and elements may have used any of our builds. Put on one zero, their energies agreed within 0.13 meV per atom in nine of ten, but about one magnetic run in fifty ended in another state."}, "notes": ["The moments are spins alone, and a site's is that within a sphere whose radius is about 0.4 of its atom's shortest bond.", "A label such as F2 counts that element's sites, in the structure's order.", "In our tests on five chlorides and bromides, the gap in r²SCAN with a U was up to 1.5 eV too narrow. We have tested no fluoride, whose gap may be several eV too narrow."], "caution": "Some of these results are doubtful; see the notes after them.", "values": {"magnetic_order": "ferromagnetic", "kind_of_order_is_decided_in_this_method": false, "net_moment_μB_per_formula_unit": 1.0, "magnetisation_T": 0.092, "site_moments_μB": {"Cu": 0.42, "F2": 0.04}, "list_of_orders": [{"order": "parallel spins", "energy_meV_per_magnetic_atom": 0}, {"order": "spins opposed in none of the Cu–Cu pairs at 3.19 Å, all at 3.27 Å, half at 3.45 Å and none at 4.61 Å", "energy_meV_per_magnetic_atom": 0.7}, {"order": "spins opposed in none of the Cu–Cu pairs at 3.19 Å, none at 3.27 Å, all at 3.45 Å and all at 4.61 Å", "energy_meV_per_magnetic_atom": 0.8}, {"order": "spins opposed in none of the Cu–Cu pairs at 3.19 Å, none at 3.27 Å, all at 3.45 Å and none at 4.61 Å", "energy_meV_per_magnetic_atom": 0.9}, {"order": "spins opposed in all of the Cu–Cu pairs at 3.19 Å, all at 3.27 Å, all at 3.45 Å and none at 4.61 Å", "energy_meV_per_magnetic_atom": 49}]}, "structure": {"cell": {"a": 9.904, "b": 5.72, "c": 10.063, "beta": 116.7}, "sites": [["Cu", "8f", 0.0772, 0.2465, 0.0031], ["H", "4e", 0, 0.478, 0.25], ["H", "8f", 0.1679, 0.0796, 0.7599], ["F", "8f", 0.0035, 0.4796, 0.3643], ["F", "8f", 0.1102, 0.0479, 0.6233], ["F", "8f", 0.2113, 0.1116, 0.8747]], "relaxed_in": "r²SCAN+U (U = 3 eV on Cu)", "starting_structure": "a calculated one from the Alexandria database"}, "ground_state": {"method": "r²SCAN+U", "program": "dft", "energy_above_hull_meV_per_atom": 66}, "notes_on_the_results": {"notes": ["By their coarse meshes of k-points, the list's energies can be several meV off.", "The lowest calculated mixture of competing phases rests on the fitted energy of Cu, with which that metal's compounds are usually off by 0.1 eV for each of its atoms, and seldom by over 0.3. Alloys and other metal-rich compounds of Cu are left out in r²SCAN+U, and one of them might lower the mixture.", "The magnetic order is undecided, since the lowest states are too close to rank with confidence. One of them has opposed spins and no net moment, and the values are for another.", "This is the lowest state found from 15 collinear starts. The list's distances and energies, per Cu, are from rougher runs with fewer k-points, on the structure relaxed from parallel spins. With the full k-points, and relaxed only where that promised a gain, the best other state of short period (spins opposed in none of the pairs at 3.19 Å, none at 3.27 Å, all at 3.45 Å and all at 4.61 Å) lies 0.8 meV per Cu higher. An order that turns over less often, as with two layers up and two down, or unevenly, as with one spin in four, lies closer to parallel spins, at +0.7 meV per Cu with the full k-points, but isn't counted as the best other state. The list leaves out further states, from +1.2 up.", "The electrons with a U may settle in several states, and this is the lowest that a search found in this cell."]}}